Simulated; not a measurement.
{"formula": "C4H6F4O2", "space_group": "P2_1/c", "property": "refractive index and optical absorption", "method": {"name": "r²SCAN+rVV10 by independent particles, moved to HSE06's gap, without excitons, local fields, phonons or spin–orbit coupling", "program": "dft", "known_error": "In our tests on three crystals of molecules or rare-gas atoms the refractive index was 6 to 9% too high, partly because their relaxed cells are denser than the measured ones."}, "notes": ["The onsets rest on HSE06's gap, which is too narrow in such crystals, and leave out excitons, which lower a real edge and so take back much of that error, or reverse it. In our two tests, that gap lay 0.3 and 0.4 eV above the measured edge of absorption.", "Coordinates of k are in the reciprocal axes of the conventional cell.", "The remaining notes are on the crystal's structure and ground state.", "In a crystal of molecules, the gap in r²SCAN+rVV10 was typically 35 to 45% narrower than by G₀W₀ in our tests."], "structure": {"cell": {"a": 5.25, "b": 8.465, "c": 12.267, "beta": 99.87}, "sites": [["C", "4e", 0.0509, 0.2421, 0.0412], ["C", "4e", 0.2372, 0.738, 0.9969], ["C", "4e", 0.3295, 0.6305, 0.6925], ["C", "4e", 0.336, 0.7229, 0.1221], ["H", "4e", 0.0025, 0.6345, 0.7492], ["H", "4e", 0.077, 0.1253, 0.1807], ["H", "4e", 0.1172, 0.1367, 0.003], ["H", "4e", 0.1495, 0.1555, 0.5142], ["H", "4e", 0.429, 0.6611, 0.7754], ["H", "4e", 0.4398, 0.5377, 0.6599], ["O", "4e", 0.0748, 0.5767, 0.6918], ["O", "4e", 0.1046, 0.2349, 0.158], ["F", "4e", 0.1977, 0.6035, 0.1599], ["F", "4e", 0.3159, 0.606, 0.9481], ["F", "4e", 0.3668, 0.6376, 0.4596], ["F", "4e", 0.4133, 0.1741, 0.365]], "relaxed_in": "r²SCAN+rVV10", "starting_structure": "a measured one from the Crystallography Open Database"}, "values": {"refractive_index_at_long_wavelengths": 1.49, "electronic_permittivity": 2.23, "refractive_index_at_589_nm": 1.5, "refractive_index_at_589_nm_by_polarisation": {"at 44° from c": 1.49, "at 34° from a": 1.51, "along b": 1.51}, "birefringence_at_long_wavelengths": 0.02, "birefringence_at_589_nm": 0.02, "abbe_number": 100, "onset_of_direct_absorption_at_1_per_μm_eV": 8.07, "onset_above_band_gap_eV": 0.15, "onset_of_direct_absorption_at_10_per_μm_eV": 9.85, "direct_absorption_at_589_nm_per_μm": 0, "efficiency_of_an_ideal_solar_cell_0.5_μm_thick_by_direct_absorption_percent": 0.0}, "ground_state": {"method": "r²SCAN+rVV10", "program": "dft", "energy_above_hull_meV_per_atom": 243, "magnetic_order": "none"}, "notes_on_the_results": {"notes": ["Every transition is moved up by 1.40 eV, which makes the least direct gap 7.93 eV, as in HSE06. That is also its band gap.", "The transition across r²SCAN+rVV10's least direct gap, at the zone-boundary point k = (0.5, 0, 0), is weak: its Kane energy 2|p|²/m is 0.34 eV, as a mean over polarisations. No transition at that point up to 3.0 eV higher has a mean Kane energy of 1 eV.", "Some polarisation reaches 1 per μm at 7.95 eV, and at 8.27 eV all of them do, a spread of 0.32 eV. The first polarisation lies at 29° from a and the last at 20° from c, 90° apart.", "The remaining notes are on the crystal's structure and ground state.", "Its volume ends 7% smaller than in the measured structure from which it began. The calculation leaves out thermal and zero-point expansion."]}, "run_times": {"this_property": ["HSE06 single point with band energies (64 atoms, 18 k-points, bands at 7 k-points): 35 s on 16 vCPUs (AMD EPYC).", "r²SCAN+rVV10 single point with independent-particle optics (64 atoms, 36 k-points, 280 bands, k·p interpolation between the k-points): 40 s on 16 vCPUs (AMD EPYC).", "r²SCAN+rVV10 single point with independent-particle optics (64 atoms, 36 k-points, 1 k-point for the optics, 111 empty bands): 21 s on 16 vCPUs (AMD EPYC).", "Together these used 26 vCPU-minutes."]}}